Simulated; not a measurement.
{"formula": "Cs2SnBr6", "space_group": "Fm-3m", "property": "an insulator's quasiparticle gap, as photoemission measures it", "method": {"name": "G₀W₀, starting from the crystal as relaxed in r²SCAN+rVV10", "program": "dft", "settings": {"start": "PBE"}, "as_run": ["G₀W₀ from PBE, by the DFT code, on the structure that r²SCAN+rVV10 relaxed in the DFT code, with the screening's full dependence on frequency and without spin–orbit coupling or phonons."], "by_quantity": ["band gap, least direct gap: G₀W₀ from PBE"], "in_general": "One step of many-body perturbation theory corrects a starting functional's band edges for screened exchange and correlation. Excitons, phonons and spin–orbit coupling, which usually lower absorption edges, are left out. Started from r²SCAN it averaged 0.1 eV above 24 simple solids' measured gaps, and started from HSE06 0.3, scattering by 0.2. From r²SCAN, shallow filled d levels left gaps too narrow, by 1.4 eV in CuCl and 0.5 in ZnO, probably partly because our basis is incomplete. The DFT code calculates the quasiparticle levels. Our own scripts extrapolate them in plane waves and k-points, interpolate the corrections onto the crystal's denser bands, and for heavy atoms may estimate spin–orbit coupling from its effect in r²SCAN.", "caveats": ["One step of GW depends on its start. From PBE it usually leaves gaps too narrow, most with shallow filled d levels, or where it more than doubles PBE's gap."]}, "notes": ["G₀W₀ from PBE, by the DFT code, on the structure that r²SCAN+rVV10 relaxed in the DFT code, with the screening's full dependence on frequency and without spin–orbit coupling or phonons."], "values": {"band_gap_by_G₀W₀_from_PBE_in_eV": 3.31, "least_direct_gap_by_G₀W₀_from_PBE_in_eV": 3.31, "excess_of_the_least_direct_gap_over_the_band_gap_by_G₀W₀_from_PBE_in_eV": 0}, "structure": {"cell": {"a": 10.778}, "sites": [["Cs", "8c", 0.25, 0.25, 0.25], ["Sn", "4a", 0, 0, 0], ["Br", "24e", 0.2434, 0, 0]], "relaxed_in": "r²SCAN+rVV10", "starting_structure": "a calculated one from the Materials Project"}, "notes_on_the_results": {"notes": ["Band gap by G₀W₀: 3.31 eV, direct, at Γ. Other k-points, in another valley or along a flat band, lie so near an edge in energy that whether the gap is direct is too close to tell. Taken at face value, the valence band is 0.02 eV lower at X than at Γ.", "In PBE, G₀W₀'s two edge states lie 1.32 eV apart. With bare exact exchange in place of PBE's exchange and correlation they would lie 8.3 eV apart, so screening takes back 5.0 eV. The quasiparticles' weights Z are 0.77 at the top and 0.80 at the bottom.", "Convergence: 32 k-points, with the screening and the empty bands cut off at 100 eV, give an unconverged 3.19 eV. Extrapolating the mesh, from 16 and 32 points, changes that by +0.01 eV. Extrapolating the basis, by runs with harder PAW files and cutoffs of up to 260 eV on a coarser mesh, and by a remainder that is fitted to higher cutoffs in small cells, changes it by +0.10 eV. The numerical error is about ±0.06 eV, mostly from the basis.", "Spin–orbit coupling narrows r²SCAN's gap by 0.09 eV."], "on_the_method": {"caveats": ["The numerical error is about ±0.06 eV, mostly from the basis."], "uncertainty_of_the_calculation": {"band gap": "0.06 eV"}}}, "run_times": {"this_calculation": ["G₀W₀@PBE quasiparticle energies with their ground state, 6 runs (9 atoms): from 24 s (1 k-point, 748 bands, 100 eV screening cutoff) to 3.2 min (32 k-points, 748 bands, 100 eV screening cutoff) on 4 vCPUs (AMD EPYC), summing to 8.3 min.", "G₀W₀@PBE quasiparticle energies with their ground state (9 atoms, 1 k-point, 3,050 bands, 260 eV screening cutoff): 2.2 min on 16 vCPUs (AMD EPYC).", "r²SCAN+rVV10 single point with band energies, 2 runs (9 atoms, 3×3×3 k-mesh, bands at 1 k-point): 4 to 5 s each on 4 vCPUs (AMD EPYC).", "r²SCAN single point, 2 runs (9 atoms): 5 s (5×5×5 k-mesh) and 6 s (3×3×3 k-mesh) on 4 vCPUs (AMD EPYC).", "r²SCAN single point with band energies, 2 runs (9 atoms, 3×3×3 k-mesh): 4 s (bands at 2 k-points) and 7 s (bands at 20 k-points) on 4 vCPUs (AMD EPYC).", "r²SCAN+SOC single point with band energies (9 atoms, 3×3×3 k-mesh, with a search for the band edges over many further k-points): 6 s on 16 vCPUs (AMD EPYC).", "Together these used 72 vCPU-minutes."]}}